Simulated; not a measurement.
{"formula": "SmZn12", "space_group": "I4/mmm", "property": "Bader charges", "method": {"name": "r²SCAN, with Bader's analysis of the density", "program": "our DFT code", "known_error": "In our tests on ten compounds of lanthanides with 4f in the core, our DFT code's charge on the lanthanide was 0.03 to 0.08 e higher than VASP's, and no other element's differed by more."}, "notes": ["Sites are numbered by element in the order of the structure's list, and are given only where an element's atoms differ by 0.05 e or more.", "A Bader charge is not an oxidation state: in a salt it's usually smaller, and in an alloy it also counts how the atoms share the space.", "Our own script averages the atoms' charges, and gives any maximum of the density on a bond between two like atoms of a non-metal or metalloid to those atoms.", "Electrons between the atoms, as in an electride, count as an atom's unless the density has a maximum there.", "The remaining notes are on the crystal's structure and ground state.", "Sm is calculated as trivalent, with its 4f electrons held in the core, so their moment and levels are left out. Its PAW file is pslibrary's, regenerated with an added f projector that was set by agreement with VASP."], "structure": {"cell": {"a": 8.796, "c": 5.126}, "sites": [["Sm", "2a", 0, 0, 0], ["Zn", "8f", 0.25, 0.25, 0.25], ["Zn", "8i", 0.3555, 0, 0], ["Zn", "8j", 0.2799, 0.5, 0]], "relaxed_in": "r²SCAN", "starting_structure": "a measured one from the Crystallography Open Database"}, "values": {"mean_charges_e": {"Sm": 1.43, "Zn": -0.12}, "charges_of_unlike_sites_e": {"Zn1": -0.14, "Zn2": -0.05, "Zn3": -0.17}, "mean_basin_volumes_Å3": {"Sm": 18.9, "Zn": 14.9}}, "ground_state": {"method": "r²SCAN", "program": "our DFT code", "energy_above_hull_meV_per_atom": 8, "magnetic_order_without_4f_moments": "none"}, "run_times": {"this_property": ["Our DFT code, r²SCAN single point with Bader charges (13 atoms, 500 k-points): 37 s on 4 vCPUs (AMD EPYC)."]}}